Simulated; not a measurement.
{"formula": "Sc2Mg2Ni", "space_group": "I4/mmm", "property": "plasma frequency and Fermi velocity", "method": {"name": "r²SCAN", "program": "The DFT code and BoltzTraP2 26.3.1", "known_error": "In our tests on 28 metals, its plasma frequencies missed the measured ones by 13% in the median and were mostly too high, most of all in the magnets Fe and FeSn, at 1.7 and 2.6 times the measured."}, "notes": ["BoltzTraP2 interpolated the bands from 513 irreducible k-points. The sums over the Fermi surface are at 300 K, without spin–orbit coupling. The plasma frequency is Drude's, unscreened. All electrons are taken to have one mean free path λ, which isn't calculated. Correlations that make electrons heavier are left out."], "values": {"plasma_frequency_eV": 4.36, "rms_fermi_velocity_1e5_m_per_s": 5.54, "resistivity_times_mean_free_path_1e-16_ohm_m2": 15.3, "lowest_plasma_frequency_eV": 2.63, "highest_plasma_frequency_eV": 5.01, "resistivity_times_mean_free_path_along_best_axis_1e-16_ohm_m2": 12.1, "resistivity_times_mean_free_path_along_worst_axis_1e-16_ohm_m2": 32.5}, "structure": {"cell": {"a": 3.207, "c": 19.535}, "sites": [["Sc", "4e", 0, 0, 0.4232], ["Mg", "4e", 0, 0, 0.1957], ["Ni", "2a", 0, 0, 0]], "relaxed_in": "r²SCAN", "starting_structure": "a calculated one from the Alexandria database"}, "ground_state": {"method": "r²SCAN", "program": "dft", "energy_above_hull_meV_per_atom": 0, "magnetic_order": "none"}, "notes_on_the_results": {"notes": ["The plasma frequency is 5.01 eV in the ab plane and 2.63 along c, with a root mean square of 4.36. On their own k-mesh, these sums have 0.48 states per eV and atom at the Fermi level.", "The resistivity times λ is 12.1 × 10⁻¹⁶ Ω m² in the ab plane and 32.5 along c, with a harmonic mean of 15.3."]}, "run_times": {"this_property": ["r²SCAN single point with band energies, 4 runs (5 atoms, 576 k-points): from 12 s (bands at 87 k-points) to 21 s (bands at 320 k-points) on 4 vCPUs (AMD EPYC), summing to 63 s.", "r²SCAN single point with band energies (5 atoms, 576 k-points, bands at 513 k-points): 7 s on 16 vCPUs (AMD EPYC).", "BoltzTraP2, band interpolation and Boltzmann transport, 3 runs (5 atoms, 4 bands): from 10 s (198 irreducible k-points) to 13 s (87 irreducible k-points) on 4 vCPUs (Intel Xeon), summing to 33 s.", "Together these used 8.3 vCPU-minutes."]}}